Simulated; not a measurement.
{"formula": "Mg2VN3", "space_group": "Cmc2_1", "property": "point defect", "of": {"defect": "Ni on Mg's site"}, "method": {"name": "HSE06 supercell at one k-point, with the atoms held where r²SCAN left them after a search in PBEsol, and corrected for its size", "program": "VASP 6.6.1, with our DFT code for the band gap and the permittivities, and pydefect 0.10.1 for the correction", "known_error": "Twelve levels of V to Ni in five semiconductors, none an oxide or halide, lay 0.2 eV too near the valence band on average and up to 0.75."}, "notes": ["Charges from +4 to −2 were calculated, in a supercell of 72 atoms whose images lie 9.8 Å apart. There, at one mean-value k-point, away from Γ, VASP relaxed 34 defect structures with PBEsol, and then, with r²SCAN, the best at each charge that the defect held. A relaxation stops, often at its first step in the second functional, once it is predicted to gain under 4 meV more in the first or 8 meV in the second, and that gain is counted. One that runs out of steps may have up to 50 meV left. The size correction (after Kumagai and Oba) uses a static permittivity of 10.4 to 14.4 by axis.", "Where Ni has a partly filled d or f shell, its levels are less sure, since its structures and spins come from semilocal functionals, and a hybrid too can misplace such a shell.", "An electron that might trap itself beside it wasn't sought. Only the nearest neighbours are listed, so longer bonds may be left out.", "The remaining notes are on the crystal's structure and ground state.", "The gap in r²SCAN is typically 20 to 30% too narrow, by our tests."], "caution": "Some of these results are doubtful; see the notes after them.", "values": {"host_band_gap_eV": 3.06, "stable_charges": [1, 0, -1], "transition_levels": [{"charges": "+1/0", "above_valence_band_eV": 0.74, "below_conduction_band_eV": 2.32}, {"charges": "0/-1", "above_valence_band_eV": 2.85, "below_conduction_band_eV": 0.2}]}, "structure": {"cell": {"a": 9.849, "b": 5.788, "c": 5.05}, "sites": [["Mg", "8b", 0.1648, 0.1661, 0], ["V", "4a", 0, 0.3361, 0.4943], ["N", "4a", 0, 0.3641, 0.1296], ["N", "8b", 0.1484, 0.1839, 0.5824]], "relaxed_in": "r²SCAN", "starting_structure": "a calculated one from the Materials Project"}, "ground_state": {"method": "r²SCAN", "program": "our DFT code", "energy_above_hull_meV_per_atom": 0, "magnetic_order": "none"}, "notes_on_the_results": {"notes": ["VASP then ran HSE06 on six of the defect's structures and on the perfect cell, with the atoms held. Those are the states that were stable in r²SCAN or might become so, with any other spin that lay lowest in PBEsol but that neither of the two could hold, and the hybrid hasn't tested any other charge. The valence-band top is the perfect cell's highest level, moved by r²SCAN's step from its k-point to the true top, and the gap of 3.1 eV is HSE06's by our DFT code.", "As the Fermi level rises through the gap, the defect's charge goes from +1 to 0, then −1. (+1/0) lies 0.74 eV above the valence-band top and 2.32 eV below the conduction-band bottom. (0/−1) lies 2.85 eV above the valence-band top and 0.20 eV below the conduction-band bottom.", "Counting from the valence-band top, the study from r²SCAN's energies, in the same gap, has (+2/+1) at 0.13 eV; (+1/0) at 1.12 eV; (0/−1) at 2.49 eV.", "At a charge of 0, with two unpaired electrons and 85% of the atoms' spin on one Ni, it has 4 N at 2.00 to 2.03 Å, where Mg had 4 N at 2.07 to 2.12 Å. At a charge of −1, with one unpaired electron and 77% of the atoms' spin on one Ni, it has 4 N at 2.01 to 2.05 Å, where Mg had 4 N at 2.07 to 2.12 Å. At a charge of +1, with three unpaired electrons and 69% of the atoms' spin on one Ni, it has 4 N at 1.94 to 1.97 Å, where Mg had 4 N at 2.07 to 2.12 Å.", "In HSE06 some of the charge is in a band at a charge of +4, so that state is left out.", "At a charge of −1, HSE06 leaves a force of 0.8 eV/Å, net of any in the perfect cell, on an atom, so that state might gain up to some tenths of an eV by relaxing.", "HSE06 often makes so wide a gap too narrow, by a few tenths of an eV or, in the widest, by over 2 eV, so levels may lie further from one edge or both than is given, and one just inside the true gap may be missed."]}, "run_times": {"this_property": ["Our DFT code, r²SCAN single point (12 atoms, 72 k-points): 5 s on 4 vCPUs (Intel Xeon 6975P-C).", "Our DFT code, HSE06 single point with band energies (12 atoms, 64 k-points, bands at 4 k-points): 47 s on 16 vCPUs (Intel Xeon).", "Our DFT code, r²SCAN single point with band energies (12 atoms, 126 k-points, bands at 4 k-points): 15 s on 4 vCPUs (Intel Xeon).", "Our DFT code, r²SCAN DFPT Γ-point phonons, permittivity and Born charges with their ground state (12 atoms, 96 k-points, further k-points of its own for the field's response): 87 s on 4 vCPUs (Intel Xeon Platinum 8175M).", "pydefect, finite-size charge corrections, 43 runs: 2 to 3 s each on 4 vCPUs, summing to 98 s.", "Its runs, timed or not, include those on the perfect crystal, and the semilocal search for the defect's structures."]}}